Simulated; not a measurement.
{"formula": "Rb2SiH2F4", "space_group": "C2/m", "property": "electric field gradients and quadrupole couplings", "method": {"name": "r²SCAN", "program": "dft", "known_error": "In our tests on 74 crystals, 83 quadrupole couplings of various elements lay typically 10% from the measured ones, and within 25% four times in five, though small ones can be far off."}, "notes": ["The gradients are for atoms at rest. Vzz is the tensor's principal value of largest size. A coupling is the size of eQVzz/h, for the isotope's tabulated quadrupole moment Q (Stone, IAEA, INDC(NDS)-0833, 2021).", "Our tests had no ²H.", "The remaining notes are on the crystal's structure and ground state.", "The gap in r²SCAN is typically 20 to 30% too narrow, by our tests."], "caution": "Some of these results are doubtful; see the notes after them.", "values": {"sites": {"Rb": {"Vzz_1e21_V_per_m2": 1.39, "asymmetry": 0.87, "Vzz_axis": "along c", "isotope": "87Rb", "quadrupole_coupling_size_MHz": 4.48, "highest_NQR_line_MHz": 2.51}, "Si": {"Vzz_1e21_V_per_m2": -8.89, "asymmetry": 0.02}, "H": {"Vzz_1e21_V_per_m2": 1.2, "asymmetry": 0.09, "isotope": "2H", "quadrupole_coupling_size_MHz": 0.083, "highest_NQR_line_MHz": 0.064}, "F": {"Vzz_1e21_V_per_m2": 10.2, "asymmetry": 0.09}}}, "structure": {"cell": {"a": 9.933, "b": 5.711, "c": 4.707, "beta": 92.63}, "sites": [["Rb", "4i", 0.3418, 0, 0.2929], ["Si", "2a", 0, 0, 0], ["H", "4i", 0.1156, 0, 0.7993], ["F", "8j", 0.0828, 0.2187, 0.2024]], "relaxed_in": "r²SCAN", "starting_structure": "a calculated one from the Alexandria database"}, "ground_state": {"method": "r²SCAN", "program": "dft", "energy_above_hull_meV_per_atom": 6, "magnetic_order": "none"}, "notes_on_the_results": {"notes": ["Where the asymmetry is near 1, Vzz's sign and axis say little."]}, "run_times": {"this_property": ["r²SCAN single point with electric field gradients (9 atoms, 300 k-points): 15 s on 4 vCPUs (Intel Xeon)."]}}